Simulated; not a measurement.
{"formula": "CuPS3", "space_group": "P4_2/mnm", "property": "lattice thermal conductivity", "of": {"temperature_K": 600}, "method": {"name": "the phonons' Boltzmann equation with three-phonon, four-phonon and isotope scattering, and wave-like tunnelling between branches, on forces from r²SCAN", "program": "The DFT code, phono3py 4.13 and FourPhonon 1.3, with our own scripts for the force constants", "known_error": "In our test of r²SCAN near 300 K on 7 crystals with such strongly damped phonons, it was typically a factor of 1.4 from the measured value, and mostly too low."}, "notes": ["The crystal is taken as perfectly ordered, and any mixing of its elements on one kind of site, as in a solid solution, would usually lower the conductivity, and greatly if their masses differ widely.", "The conductivity is a mean over directions, for the perfect lattice as it is at 0 K, whether or not that survives to this temperature.", "The force constants were fitted to the forces in 64 randomly displaced supercells, with Born charges found by perturbation theory with r²SCAN.", "The strongest bonds set the cubic forces' share, which says little of a loosely held atom.", "The carriers' medians are weighted by the heat that each mode carries, and that of the free path needn't be the product of the other two. These medians follow whichever modes still carry the heat, so more scattering can raise them.", "Branches are counted from the lowest at each wavevector.", "The phonons' mesh has 363 wavevectors, and a listed mode's share of the heat is that of all its equivalent wavevectors together. The modes nearest Γ also stand for the longer waves that the mesh misses, so their shares, and those of the lowest frequencies, depend on the mesh. The four-phonon rates are sampled at random, so the lifetime and share of a mode that is scattered mostly that way can be far off.", "Tunnelling between branches is in the conductivity, and is left out of the shares of the heat and of the medians.", "The grains' walls are taken to scatter every phonon. The values by axis within one grain have the bulk crystal's tunnelling.", "An element's sites are numbered in the order in which the structure lists them.", "Wavevectors q are in the reciprocal axes of the conventional cell.", "The remaining notes are on the crystal's structure and ground state.", "r²SCAN puts Cu's and Ag's filled d levels too high, so such a compound's gap is typically 0.6 to 1.1 eV too narrow, and can close."], "caution": "Some of these results are doubtful; see the notes after them.", "structure": {"cell": {"a": 5.318, "c": 14.903}, "sites": [["Cu", "4d", 0, 0.5, 0.25], ["P", "4e", 0, 0, 0.0957], ["S", "4f", 0.2089, 0.2089, 0], ["S", "8j", 0.2671, 0.2671, 0.3366]], "relaxed_in": "r²SCAN", "starting_structure": "a calculated one from the Materials Project"}, "values": {"conductivity_W_per_m_K": 1.5, "conductivity_by_axis_W_per_m_K": {"a": 1.4, "b": 1.4, "c": 1.7}, "isotopically_pure_conductivity_W_per_m_K": 1.5, "conductivity_in_100_nm_grains_W_per_m_K": 1.1, "conductivity_by_axis_within_one_100_nm_grain_W_per_m_K": {"a": 0.98, "b": 0.98, "c": 1.2}, "frequency_below_which_heat_is_carried_in_100_nm_grains_cm-1": {"50%": 41, "90%": 78}, "percent_of_heat_by_the_lowest_three_branches_in_100_nm_grains": 62, "lattice_thermal_diffusivity_mm2_per_s": 0.81, "isochoric_heat_capacity_MJ_per_m3_K": 1.88, "heat_carriers": {"median_free_path_nm": 37, "median_speed_km_per_s": 2.2, "median_lifetime_ps": 13, "percent_of_heat_capacity_that_carries_half_the_heat": 0.35}, "frequency_below_which_heat_is_carried_cm-1": {"50%": 37, "90%": 62}, "percent_of_heat_by_frequency_cm-1": {"0 to 20": 17, "20 to 30": 25, "30 to 40": 13, "40 to 50": 22, "50 to 60": 12, "60 to 70": 3, "70 to 80": 2, "80 to 90": 1, "90 to 100": 1, "over 100": 5}, "percent_of_heat_by_branch": {"1": 23, "2": 23, "3": 20, "4": 6, "5": 19, "6": 1, "7 to 60": 8}, "modes_that_carry_the_most_heat": [{"branch": 3, "at": "q = (1/11, 0, 0)", "equivalent_wavevectors": 4, "frequency_cm-1": 20, "speed_km_per_s": 3.4, "lifetime_ps": 53, "percent_of_heat": 8.2}, {"branch": 5, "at": "q = (0, 0, 1/3)", "equivalent_wavevectors": 2, "frequency_cm-1": 41, "speed_km_per_s": 5.3, "lifetime_ps": 22, "percent_of_heat": 6.0}, {"branch": 5, "at": "q = (1/11, 0, 1/3)", "equivalent_wavevectors": 8, "frequency_cm-1": 46, "speed_km_per_s": 4.0, "lifetime_ps": 12, "percent_of_heat": 5.7}, {"branch": 1, "at": "q = (1/11, 0, 0)", "equivalent_wavevectors": 4, "frequency_cm-1": 14, "speed_km_per_s": 2.3, "lifetime_ps": 71, "percent_of_heat": 5.0}, {"branch": 2, "at": "q = (1/11, 0, 0)", "equivalent_wavevectors": 4, "frequency_cm-1": 14, "speed_km_per_s": 2.5, "lifetime_ps": 60, "percent_of_heat": 4.7}, {"branch": 1, "at": "q = (1/11, 0, 1/3)", "equivalent_wavevectors": 8, "frequency_cm-1": 20, "speed_km_per_s": 2.1, "lifetime_ps": 26, "percent_of_heat": 3.4}, {"branch": 3, "at": "q = (1/11, 1/11, 0)", "equivalent_wavevectors": 4, "frequency_cm-1": 31, "speed_km_per_s": 3.5, "lifetime_ps": 20, "percent_of_heat": 2.8}, {"branch": 5, "at": "q = (1/11, 1/11, 1/3)", "equivalent_wavevectors": 8, "frequency_cm-1": 50, "speed_km_per_s": 3.7, "lifetime_ps": 8.4, "percent_of_heat": 2.8}], "heat_capacity_weighted_anharmonic_linewidth_percent_of_frequency": 7.6, "that_linewidth_without_four_phonon_scattering_percent": 5.0, "cubic_forces_at_classical_thermal_displacements_percent_of_harmonic": 26, "four_phonon_percent_of_heat_carrying_phonons_scattering": 29, "tunnelling_percent_of_conductivity": 13}, "ground_state": {"method": "r²SCAN", "program": "dft", "energy_above_hull_meV_per_atom": 0, "magnetic_order": "none"}, "notes_on_the_results": {"notes": ["The conductivity would be 39% higher without four-phonon scattering, and unchanged in the relaxation-time approximation.", "Our own correction for the longest sound waves, which phono3py's mesh samples poorly, gives 17% of the conductivity.", "Tunnelling isn't calculated again for the mean values without four-phonon scattering, with one isotope of each element and in grains, but is held at 0.20 W/(m K).", "By the fitted force constants, the lowest optical mode at Γ is 43 cm⁻¹, moving the atoms mostly perpendicular to c, with 55% of its kinetic energy on Cu and 39% on S (34% on S2); and the lowest mode of the waves that double the cell, at Z, is 22 cm⁻¹, moving the atoms mostly perpendicular to c, with 51% of its kinetic energy on S (34% on S2 and 16% on S1), 37% on Cu and 13% on P. Under 40 cm⁻¹ the fit can be off by tens of cm⁻¹, and can hide a weak instability.", "At 600 K its phonons are strongly damped. Heat then also shifts their frequencies, which is left out, and can change the value by a third or more.", "A separate calculation of its harmonic spectrum, by frozen waves, found no imaginary mode at its own wavevectors."]}, "run_times": {"this_property": ["Drawing of randomly displaced supercells: 1 s on 4 vCPUs (AMD EPYC).", "r²SCAN single point, 68 runs: from 10 s (80 atoms, 3 k-points) to 47 s (100 atoms, 10 k-points) on 16 vCPUs (AMD EPYC), summing to 22 min.", "r²SCAN DFPT permittivity and Born charges with their ground state (20 atoms, 36 k-points, further k-points of its own for the field's response): 27 s on 16 vCPUs (AMD EPYC).", "phono3py and FourPhonon, phonon Boltzmann transport with three-phonon scattering and randomly sampled four-phonon processes, after a fit of force constants to given forces (20 atoms, 363 three-phonon q-points): 4.2 min on 16 vCPUs (AMD EPYC).", "Together these used 7.2 vCPU-hours."]}}